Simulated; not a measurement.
{"formula": "BiCuSCl2", "space_group": "Cmcm", "property": "effective masses", "method": {"name": "r²SCAN without spin–orbit coupling or phonons, as the bare bands' conductivity masses, averaged over each edge's carriers at 300 K", "program": "The DFT code and BoltzTraP2 26.3.1", "known_error": "Without spin–orbit coupling, masses in compounds of Tl, Pb, Bi, Po or At can be far off, and in our tests on two lead chalcogenides were about four times the measured ones or more."}, "notes": ["A carrier's mass is the harmonic mean over directions.", "The distance to the next band is the least at one k-point, among the states within 0.1 eV of the edge.", "Spin–orbit coupling on its heavy atoms can change the masses markedly.", "Coordinates of k are in the reciprocal axes of the conventional cell.", "The remaining notes are on the crystal's structure and ground state.", "r²SCAN binds monovalent Cu in halides too weakly against divalent Cu and the metal, by 0.3 to 0.5 eV for each Cu atom in our tests against measurement. So it makes the real CuCl, CuBr and CuI unstable, and halides with less Cu too stable.", "The ground state's two gaps alone don't show whether spin–orbit coupling has inverted the bands.", "r²SCAN puts Cu's and Ag's filled d levels too high, so such a compound's gap is typically 1 to 2 eV too narrow, and can close.", "With spin–orbit coupling a gap in r²SCAN is usually too narrow, unless the bands are inverted, so it needn't be nearer the real one than the gap without."], "values": {"electron_mass_mₑ": 0.44, "electron_masses_by_direction_mₑ": {"along a": 0.22, "along c": 0.47, "along b": 5.7}, "electron_density_of_states_mass_mₑ": 0.95, "effective_density_of_conduction_states_at_300_K_per_cm3": 2.3e+19, "conduction_bottom_at": "zone-boundary point k = (0, 1, 0)", "distance_to_the_next_conduction_band_eV": 0.55, "hole_mass_mₑ": 1.9, "hole_masses_by_direction_mₑ": {"along c": 1.4, "along b": 1.9, "along a": 2.8}, "hole_density_of_states_mass_mₑ": 3.2, "effective_density_of_valence_states_at_300_K_per_cm3": 1.4e+20, "valence_top_at": "zone-boundary point k = (0, 1, 0)", "distance_to_the_next_valence_band_eV": 0.24}, "structure": {"cell": {"a": 4.04, "b": 12.805, "c": 8.482}, "sites": [["Bi", "4c", 0, 0.2971, 0.25], ["Cu", "4a", 0, 0, 0], ["S", "4c", 0, 0.9365, 0.25], ["Cl", "8f", 0, 0.3527, 0.5623]], "relaxed_in": "r²SCAN", "starting_structure": "a measured one from the Crystallography Open Database"}, "ground_state": {"method": "r²SCAN", "program": "dft", "energy_above_hull_meV_per_atom": 31, "magnetic_order": "none"}, "run_times": {"this_property": ["r²SCAN single point with band energies, 2 runs (10 atoms, 120 k-points): 11 s (bands at 1 k-point) and 28 s (bands at 56 k-points) on 4 vCPUs (AMD EPYC).", "r²SCAN single point with band energies, 5 runs (10 atoms, 120 k-points): from 11 s (bands at 254 k-points) to 17 s (bands at 320 k-points) on 16 vCPUs, summing to 63 s.", "BoltzTraP2, band interpolation and Boltzmann transport (10 atoms, 4 bands, 804 irreducible k-points): 24 s on 4 vCPUs (Intel Xeon).", "Together these used 21 vCPU-minutes."]}}